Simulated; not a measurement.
{"material": "AlAs/Si₀.₀₆₂₅Ge₀.₉₃₇₅ on GaAs(110)", "family": "junctions between semiconductors of different families", "design": {"substrate": "GaAs", "face": "110", "first": "AlAs", "second": "Si0.0625Ge0.9375"}, "junction": "AlAs/Si₀.₀₆₂₅Ge₀.₉₃₇₅ on GaAs(110)", "substrate": "GaAs", "face": "110", "method": "VASP. Each layer is strained to the substrate's lattice and relaxed in r²SCAN+rVV10. Its band edges are HSE06's, plus the shift that spin–orbit coupling gives the valence edge in r²SCAN. A superlattice of the two, relaxed in r²SCAN, lines them up. An alloy's conduction edge is the centre of its lowest unfolded valley. Its valence edge comes from the centre of its cell's three top levels, split again by the standard three-band formula, with its parents' calculated splitting under this strain and the cell's own strength of spin–orbit coupling.", "check_against_measurements": {"summary": "Against 14 measured junctions between families, the barrier for holes missed by 0.38 eV on average and by up to 0.75. Ten have germanium or its tin alloy as one side, six of them from one laboratory, and all ten steps came out too large in size. Only two join a III–V to a II–VI, and both came out about 0.2 eV too small. The other two, with silicon and copper chloride, came out 0.6 eV too small, and silicon-rich layers were left out of these rules after that was seen. Ten were measured on (001), where the offset depends on the interface's make-up, and all were calculated on (110). Barriers for electrons missed by 0.34 on average, their changes were no better than predicting none, and the gaps weren't scored.", "properties": {"barrier for holes": {"bar": "missed, with values 0.38 eV off on average against a bar of 0.34, though its error in a change is 0.17 where predicting no change has 0.49", "least_change_taken_as_resolved": "0.65 eV"}}, "failed": {"barrier for electrons": "an error in a change of 0.34 eV, against a bar of 0.17 and 0.33 for predicting no change"}}, "limits": "The atoms are at rest and the interfaces abrupt. Each layer is taken as coherent and uniform, whether or not it could be grown so. This method's gaps are mostly too small, by up to about 0.3 eV in cubic III–V compounds, 0.5 in cubic II–VI ones and 0.9 in ZnO, so it can close a narrow gap that is really open. Real interfaces between families mix and dope each other, which is left out. Against the centre of the top levels in cells of 256 atoms, in r²SCAN without spin–orbit coupling, an alloy's valence edge was mostly within 0.04 eV, but up to 0.12 too low in alloys of very unlike anions, whose highest, partly localised level lay up to 0.18 above it. The small cell also mixes the valleys, so the conduction edge can lie 0.3 eV above the cell's lowest level, and is then uncertain by about 0.1.", "definition": "A barrier is the step in energy that a carrier meets in passing from the first layer into the second, as the mean of the superlattice's two interfaces. For electrons it is the second layer's conduction edge less the first's, and for holes the first layer's valence edge less the second's.", "barriers_eV": {"HSE06": {"electrons": -0.02, "holes": -1.225}, "HSE06 with spin–orbit coupling": {"electrons": -0.02, "holes": -1.213}}, "alignment_as_calculated": "of type I, with both carriers in the second layer, though its smaller barrier is near enough to zero for the method's error to change the type", "first_layer": {"material": "AlAs", "cell": "four atoms", "unstrained_a_by_Vegards_law_A": 5.665, "mean_strain_in_plane_percent": -0.25, "strain_along_growth_axis_percent": 0.19, "mean_tensile_stress_in_plane_GPa": -0.4, "mean_bond_lengths_A": {"Al–As": 2.451}, "band_gap_eV": {"HSE06": 2.063, "HSE06 with spin–orbit coupling": 1.969}, "HSE06_valleys_above_conduction_edge_eV": {"X": [0.01, 0.01, -0.0], "Δ": [0.16, 0.16, 0.15], "L": [0.86, 0.86, 0.82, 0.82], "Γ": [0.85]}, "r2SCAN_splitting_of_top_two_valence_bands_eV": 0.02, "structure_before_relaxing": {"cell_A": [[3.996, 0.0, 0.0], [0.0, 5.651, 0.0], [0.0, 0.0, 4.012]], "symbols": ["Al", "As", "Al", "As"], "positions_A": [[0.0, 0.0, 1.003], [0.0, 1.413, 3.009], [1.998, 2.826, 3.009], [1.998, 4.238, 1.003]]}, "structure_after_relaxing": {"cell_A": [[3.996, 0.0, 0.0], [0.0, 5.651, 0.0], [0.0, 0.0, 4.013]], "symbols": ["Al", "As", "Al", "As"], "positions_A": [[-0.0, 0.001, 1.003], [0.0, 1.411, 3.01], [1.998, 2.827, 3.01], [1.998, 4.237, 1.003]]}}, "second_layer": {"material": "Si0.0625Ge0.9375", "cell": "one special quasirandom structure of 32 atoms", "unstrained_a_by_Vegards_law_A": 5.637, "mean_strain_in_plane_percent": 0.25, "strain_along_growth_axis_percent": -0.15, "mean_tensile_stress_in_plane_GPa": 0.5, "mean_bond_lengths_A": {"Ge–Ge": 2.449, "Si–Ge": 2.41}, "band_gap_eV": {"HSE06": 0.819, "HSE06 with spin–orbit coupling": 0.736}, "HSE06_valleys_above_conduction_edge_eV": {"L": [0.0, 0.0, 0.05, 0.04], "Δ": [0.2, 0.2, 0.21], "Γ": [0.21], "X": [0.38, 0.36, 0.35]}, "splitting_of_top_two_valence_bands_from_its_parents_under_this_strain_eV": 0.02, "small_cells_own_highest_level_above_the_valence_edge_eV": 0.003, "structure_before_relaxing": {"cell_A": [[7.992, 0.0, 0.0], [0.0, 11.302, 0.0], [0.0, 0.0, 7.96]], "symbols": ["Ge", "Si", "Ge", "Ge", "Ge", "Ge", "Ge", "Ge", "Ge", "Ge", "Ge", "Ge", "Ge", "Ge", "Ge", "Si", "Ge", "Ge", "Ge", "Ge", "Ge", "Ge", "Ge", "Ge", "Ge", "Ge", "Ge", "Ge", "Ge", "Ge", "Ge", "Ge"], "positions_A": [[0.0, 0.0, 0.995], [0.0, 1.413, 2.985], [1.998, 2.826, 2.985], [1.998, 4.238, 0.995], [0.0, 0.0, 4.975], [0.0, 1.413, 6.965], [1.998, 2.826, 6.965], [1.998, 4.238, 4.975], [0.0, 5.651, 0.995], [0.0, 7.064, 2.985], [1.998, 8.476, 2.985], [1.998, 9.889, 0.995], [0.0, 5.651, 4.975], [0.0, 7.064, 6.965], [1.998, 8.476, 6.965], [1.998, 9.889, 4.975], [3.996, 0.0, 0.995], [3.996, 1.413, 2.985], [5.994, 2.826, 2.985], [5.994, 4.238, 0.995], [3.996, 0.0, 4.975], [3.996, 1.413, 6.965], [5.994, 2.826, 6.965], [5.994, 4.238, 4.975], [3.996, 5.651, 0.995], [3.996, 7.064, 2.985], [5.994, 8.476, 2.985], [5.994, 9.889, 0.995], [3.996, 5.651, 4.975], [3.996, 7.064, 6.965], [5.994, 8.476, 6.965], [5.994, 9.889, 4.975]]}, "structure_after_relaxing": {"cell_A": [[7.992, 0.0, 0.0], [0.0, 11.302, 0.0], [0.0, 0.0, 7.96]], "symbols": ["Ge", "Si", "Ge", "Ge", "Ge", "Ge", "Ge", "Ge", "Ge", "Ge", "Ge", "Ge", "Ge", "Ge", "Ge", "Si", "Ge", "Ge", "Ge", "Ge", "Ge", "Ge", "Ge", "Ge", "Ge", "Ge", "Ge", "Ge", "Ge", "Ge", "Ge", "Ge"], "positions_A": [[0.001, 0.023, 1.023], [0.004, 1.408, 2.99], [1.97, 2.801, 2.985], [1.993, 4.233, 0.999], [0.028, -0.001, 4.948], [0.005, 1.408, 6.961], [1.997, 2.824, 6.965], [1.993, 4.233, 4.971], [0.005, 5.656, 0.995], [0.005, 7.072, 2.989], [1.998, 8.499, 3.012], [1.993, 9.898, 0.999], [-0.0, 5.65, 4.975], [0.005, 7.072, 6.961], [1.994, 8.505, 6.937], [1.994, 9.897, 4.97], [3.995, -0.002, 0.996], [3.991, 1.408, 2.989], [6.021, 2.794, 2.989], [5.998, 4.233, 0.999], [3.968, -0.025, 4.974], [3.991, 1.407, 6.96], [5.994, 2.817, 6.961], [5.998, 4.233, 4.971], [3.991, 5.649, 0.999], [3.991, 7.071, 2.989], [5.994, 8.475, 2.986], [5.999, 9.897, 0.999], [3.996, 5.643, 4.971], [3.991, 7.072, 6.961], [5.998, 8.481, 6.964], [5.998, 9.897, 4.971]]}}, "superlattice_before_relaxing": {"cell_A": [[7.992, 0.0, 0.0], [0.0, 11.302, 0.0], [0.0, 0.0, 31.973]], "symbols": ["Al", "As", "Al", "As", "Al", "As", "Al", "As", "Al", "As", "Al", "As", "Al", "As", "Al", "As", "Al", "As", "Al", "As", "Al", "As", "Al", "As", "Al", "As", "Al", "As", "Al", "As", "Al", "As", "Al", "As", "Al", "As", "Al", "As", "Al", "As", "Al", "As", "Al", "As", "Al", "As", "Al", "As", "Al", "As", "Al", "As", "Al", "As", "Al", "As", "Al", "As", "Al", "As", "Al", "As", "Al", "As", "Ge", "Si", "Ge", "Ge", "Ge", "Ge", "Ge", "Ge", "Ge", "Ge", "Ge", "Ge", "Ge", "Ge", "Ge", "Si", "Ge", "Ge", "Ge", "Ge", "Ge", "Ge", "Ge", "Ge", "Ge", "Ge", "Ge", "Ge", "Ge", "Ge", "Ge", "Ge", "Ge", "Si", "Ge", "Ge", "Ge", "Ge", "Ge", "Ge", "Ge", "Ge", "Ge", "Ge", "Ge", "Ge", "Ge", "Si", "Ge", "Ge", "Ge", "Ge", "Ge", "Ge", "Ge", "Ge", "Ge", "Ge", "Ge", "Ge", "Ge", "Ge", "Ge", "Ge"], "positions_A": [[0.0, 0.001, 1.003], [0.0, 1.411, 3.01], [1.998, 2.827, 3.01], [1.998, 4.237, 1.003], [0.0, 0.001, 5.017], [0.0, 1.411, 7.023], [1.998, 2.827, 7.023], [1.998, 4.237, 5.017], [0.0, 0.001, 9.03], [0.0, 1.411, 11.037], [1.998, 2.827, 11.037], [1.998, 4.237, 9.03], [0.0, 0.001, 13.044], [0.0, 1.411, 15.05], [1.998, 2.827, 15.05], [1.998, 4.237, 13.044], [0.0, 5.652, 1.003], [0.0, 7.062, 3.01], [1.998, 8.478, 3.01], [1.998, 9.888, 1.003], [0.0, 5.652, 5.017], [0.0, 7.062, 7.023], [1.998, 8.478, 7.023], [1.998, 9.888, 5.017], [0.0, 5.652, 9.03], [0.0, 7.062, 11.037], [1.998, 8.478, 11.037], [1.998, 9.888, 9.03], [0.0, 5.652, 13.044], [0.0, 7.062, 15.05], [1.998, 8.478, 15.05], [1.998, 9.888, 13.044], [3.996, 0.001, 1.003], [3.996, 1.411, 3.01], [5.994, 2.827, 3.01], [5.994, 4.237, 1.003], [3.996, 0.001, 5.017], [3.996, 1.411, 7.023], [5.994, 2.827, 7.023], [5.994, 4.237, 5.017], [3.996, 0.001, 9.03], [3.996, 1.411, 11.037], [5.994, 2.827, 11.037], [5.994, 4.237, 9.03], [3.996, 0.001, 13.044], [3.996, 1.411, 15.05], [5.994, 2.827, 15.05], [5.994, 4.237, 13.044], [3.996, 5.652, 1.003], [3.996, 7.062, 3.01], [5.994, 8.478, 3.01], [5.994, 9.888, 1.003], [3.996, 5.652, 5.017], [3.996, 7.062, 7.023], [5.994, 8.478, 7.023], [5.994, 9.888, 5.017], [3.996, 5.652, 9.03], [3.996, 7.062, 11.037], [5.994, 8.478, 11.037], [5.994, 9.888, 9.03], [3.996, 5.652, 13.044], [3.996, 7.062, 15.05], [5.994, 8.478, 15.05], [5.994, 9.888, 13.044], [0.001, 0.023, 17.076], [0.004, 1.408, 19.043], [1.97, 2.801, 19.039], [1.993, 4.233, 17.053], [0.028, 11.301, 21.001], [0.005, 1.408, 23.014], [1.997, 2.824, 23.019], [1.993, 4.233, 21.024], [0.005, 5.656, 17.048], [0.005, 7.072, 19.043], [1.998, 8.499, 19.066], [1.993, 9.898, 17.052], [7.992, 5.65, 21.029], [0.005, 7.072, 23.014], [1.994, 8.505, 22.991], [1.994, 9.897, 21.024], [3.995, 11.3, 17.049], [3.991, 1.408, 19.043], [6.021, 2.794, 19.043], [5.998, 4.233, 17.053], [3.968, 11.277, 21.028], [3.991, 1.407, 23.014], [5.994, 2.817, 23.014], [5.998, 4.233, 21.024], [3.991, 5.649, 17.053], [3.991, 7.071, 19.043], [5.994, 8.475, 19.039], [5.999, 9.897, 17.053], [3.996, 5.643, 21.024], [3.991, 7.072, 23.014], [5.998, 8.481, 23.018], [5.998, 9.897, 21.024], [0.001, 0.023, 25.036], [0.004, 1.408, 27.003], [1.97, 2.801, 26.999], [1.993, 4.233, 25.013], [0.028, 11.301, 28.961], [0.005, 1.408, 30.974], [1.997, 2.824, 30.979], [1.993, 4.233, 28.984], [0.005, 5.656, 25.008], [0.005, 7.072, 27.003], [1.998, 8.499, 27.026], [1.993, 9.898, 25.012], [7.992, 5.65, 28.989], [0.005, 7.072, 30.974], [1.994, 8.505, 30.951], [1.994, 9.897, 28.984], [3.995, 11.3, 25.009], [3.991, 1.408, 27.003], [6.021, 2.794, 27.003], [5.998, 4.233, 25.013], [3.968, 11.277, 28.988], [3.991, 1.407, 30.974], [5.994, 2.817, 30.974], [5.998, 4.233, 28.984], [3.991, 5.649, 25.013], [3.991, 7.071, 27.002], [5.994, 8.475, 26.999], [5.999, 9.897, 25.013], [3.996, 5.643, 28.984], [3.991, 7.072, 30.974], [5.998, 8.481, 30.978], [5.998, 9.897, 28.984]]}, "superlattice_after_relaxing": {"cell_A": [[7.992, 0.0, 0.0], [0.0, 11.302, 0.0], [0.0, 0.0, 31.973]], "symbols": ["Al", "As", "Al", "As", "Al", "As", "Al", "As", "Al", "As", "Al", "As", "Al", "As", "Al", "As", "Al", "As", "Al", "As", "Al", "As", "Al", "As", "Al", "As", "Al", "As", "Al", "As", "Al", "As", "Al", "As", "Al", "As", "Al", "As", "Al", "As", "Al", "As", "Al", "As", "Al", "As", "Al", "As", "Al", "As", "Al", "As", "Al", "As", "Al", "As", "Al", "As", "Al", "As", "Al", "As", "Al", "As", "Ge", "Si", "Ge", "Ge", "Ge", "Ge", "Ge", "Ge", "Ge", "Ge", "Ge", "Ge", "Ge", "Ge", "Ge", "Si", "Ge", "Ge", "Ge", "Ge", "Ge", "Ge", "Ge", "Ge", "Ge", "Ge", "Ge", "Ge", "Ge", "Ge", "Ge", "Ge", "Ge", "Si", "Ge", "Ge", "Ge", "Ge", "Ge", "Ge", "Ge", "Ge", "Ge", "Ge", "Ge", "Ge", "Ge", "Si", "Ge", "Ge", "Ge", "Ge", "Ge", "Ge", "Ge", "Ge", "Ge", "Ge", "Ge", "Ge", "Ge", "Ge", "Ge", "Ge"], "positions_A": [[0.0, -0.043, 1.007], [-0.001, 1.331, 3.037], [1.998, 2.739, 3.022], [1.999, 4.186, 1.036], [-0.0, -0.076, 5.034], [0.0, 1.336, 7.035], [1.998, 2.75, 7.021], [1.998, 4.161, 5.019], [0.0, -0.075, 9.036], [0.0, 1.334, 11.043], [1.998, 2.748, 11.016], [1.998, 4.162, 9.019], [-0.0, -0.09, 13.042], [-0.001, 1.359, 15.031], [1.997, 2.785, 15.037], [1.999, 4.157, 13.009], [0.003, 5.615, 1.01], [-0.001, 6.98, 3.044], [1.998, 8.387, 3.013], [1.999, 9.833, 1.022], [0.0, 5.573, 5.039], [0.0, 6.988, 7.035], [1.998, 8.403, 7.018], [1.998, 9.812, 5.011], [0.0, 5.576, 9.033], [0.0, 6.987, 11.035], [1.998, 8.4, 11.019], [1.998, 9.813, 9.02], [0.0, 5.563, 13.03], [-0.001, 7.007, 15.019], [1.995, 8.436, 15.054], [1.999, 9.804, 13.019], [3.995, -0.041, 1.016], [3.997, 1.332, 3.044], [5.994, 2.743, 3.017], [5.993, 4.186, 1.023], [3.996, -0.077, 5.037], [3.996, 1.336, 7.035], [5.994, 2.75, 7.02], [5.994, 4.161, 5.017], [3.996, -0.075, 9.033], [3.996, 1.335, 11.036], [5.994, 2.748, 11.017], [5.994, 4.162, 9.019], [3.996, -0.088, 13.033], [3.997, 1.359, 15.018], [5.994, 2.789, 15.042], [5.993, 4.157, 13.011], [3.993, 5.618, 1.005], [3.997, 6.979, 3.042], [5.994, 8.388, 3.023], [5.993, 9.833, 1.035], [3.996, 5.573, 5.038], [3.996, 6.988, 7.035], [5.994, 8.402, 7.021], [5.994, 9.813, 5.018], [3.996, 5.576, 9.034], [3.996, 6.987, 11.037], [5.994, 8.399, 11.016], [5.994, 9.814, 9.019], [3.996, 5.567, 13.036], [3.996, 7.008, 15.031], [5.996, 8.438, 15.045], [5.993, 9.805, 13.011], [0.001, 0.044, 17.121], [0.005, 1.503, 19.037], [1.969, 2.898, 19.039], [1.992, 4.255, 17.006], [0.029, 11.382, 20.989], [0.005, 1.489, 23.005], [1.997, 2.907, 23.025], [1.993, 4.316, 21.03], [0.003, 5.674, 17.092], [0.005, 7.17, 19.032], [1.998, 8.597, 19.078], [1.99, 9.919, 17.022], [7.991, 5.733, 21.015], [0.005, 7.155, 23.005], [1.994, 8.588, 22.999], [1.994, 9.98, 21.036], [3.995, 11.32, 17.088], [3.991, 1.504, 19.031], [6.023, 2.888, 19.047], [5.999, 4.257, 17.017], [3.968, 11.36, 21.015], [3.991, 1.489, 23.005], [5.995, 2.9, 23.022], [5.998, 4.314, 21.032], [3.993, 5.663, 17.102], [3.991, 7.168, 19.034], [5.993, 8.574, 19.04], [6.002, 9.923, 17.007], [3.996, 5.726, 21.012], [3.991, 7.154, 23.005], [5.998, 8.565, 23.025], [5.998, 9.98, 21.031], [0.001, 0.106, 25.028], [0.004, 1.492, 26.991], [1.969, 2.885, 27.011], [1.993, 4.316, 25.022], [0.029, 11.4, 28.949], [0.005, 1.427, 31.007], [1.997, 2.845, 30.941], [1.993, 4.33, 28.996], [0.005, 5.74, 25.001], [0.005, 7.155, 26.996], [1.998, 8.581, 27.037], [1.993, 9.979, 25.021], [7.991, 5.749, 28.988], [0.008, 7.099, 31.02], [1.995, 8.526, 30.899], [1.993, 9.997, 28.987], [3.995, 11.384, 25.003], [3.991, 1.492, 26.996], [6.022, 2.878, 27.015], [5.999, 4.315, 25.022], [3.967, 11.376, 28.985], [3.99, 1.43, 31.021], [5.995, 2.834, 30.93], [5.999, 4.329, 28.994], [3.991, 5.733, 25.004], [3.991, 7.153, 26.994], [5.993, 8.559, 27.012], [5.999, 9.98, 25.022], [3.996, 5.739, 28.979], [3.988, 7.1, 31.009], [5.997, 8.5, 30.933], [5.999, 9.997, 28.994]]}, "run_times": ["r²SCAN+rVV10 relaxation of a strained layer in VASP, 2 runs (4 to 32 atoms): 49 to 1,874 s each on 16 vCPUs (Intel Xeon).", "r²SCAN and HSE06 levels of a strained layer in VASP, 2 runs (4 to 32 atoms): 58 to 3,220 s each on 16 vCPUs (AMD EPYC, Intel Xeon).", "r²SCAN levels of a strained layer, without and with spin–orbit coupling, in VASP, 2 runs (4 to 32 atoms): 23 to 1,085 s each on 16 vCPUs (AMD EPYC).", "r²SCAN relaxation of the superlattice in VASP (128 atoms): 1,132 s on 60 vCPUs (AMD EPYC)."]}